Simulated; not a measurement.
{"formula": "RbLiCd3O4", "space_group": "Cm", "property": "refractive index and optical absorption", "method": {"name": "r²SCAN by independent particles, moved to HSE06's gap, without excitons, local fields, phonons or spin–orbit coupling", "program": "dft", "known_error": "In our tests on 54 crystals with direct gaps over 1.2 eV, it missed the refractive index measured below the gap by 3% on average, while Abbe numbers were about a quarter too high, and absorption near the edge was often only half the measured."}, "notes": ["The onsets share the error of HSE06's gap. In our tests on 31 oxides and halides of Zn, Cd, Ga, In, Ge, Sn or Sb, HSE06's gap was nearly always narrower than the measured one, by 0.55 eV on average.", "The remaining notes are on the crystal's structure and ground state.", "The gap of an oxide of Zn, Cd, In or tetravalent Sn in r²SCAN is often half the real one."], "caution": "Some of these results are doubtful; see the notes after them.", "values": {"refractive_index_at_long_wavelengths": 2.01, "electronic_permittivity": 4.05, "refractive_index_at_589_nm": 2.29, "refractive_index_at_589_nm_by_polarisation": {"at 11° from c": 2.2, "at 32° from a": 2.32, "along b": 2.33}, "birefringence_at_long_wavelengths": 0.039, "birefringence_at_589_nm": 0.132, "abbe_number": null, "onset_of_direct_absorption_at_1_per_μm_eV": 2.12, "onset_above_band_gap_eV": 0.02, "onset_of_direct_absorption_at_10_per_μm_eV": 2.84, "direct_absorption_at_589_nm_per_μm": 0.51, "efficiency_of_an_ideal_solar_cell_0.5_μm_thick_by_direct_absorption_percent": 19.8}, "structure": {"cell": {"a": 11.984, "b": 3.688, "c": 8.638, "beta": 133.1}, "sites": [["Rb", "2a", 0, 0, 0], ["Li", "2a", 0.2121, 0, 0.6293], ["Cd", "2a", 0.3856, 0, 0.2429], ["Cd", "2a", 0.6383, 0, 0.8055], ["Cd", "2a", 0.7942, 0, 0.4714], ["O", "2a", 0.2726, 0, 0.9043], ["O", "2a", 0.4016, 0, 0.6608], ["O", "2a", 0.6278, 0, 0.5107], ["O", "2a", 0.7551, 0, 0.1882]], "relaxed_in": "r²SCAN", "starting_structure": "a calculated one, made by putting other elements into a structure from the Materials Project or the Crystallography Open Database and relaxing it with the learned potential PET-OMat"}, "ground_state": {"method": "r²SCAN", "program": "dft", "energy_above_hull_meV_per_atom": 3, "magnetic_order": "none"}, "notes_on_the_results": {"notes": ["Every transition is moved up by 0.89 eV, which makes the least direct gap 2.10 eV, as in HSE06. That is also its band gap.", "The transition across r²SCAN's least direct gap, at Γ, is allowed: its Kane energy 2|p|²/m is 2.15 eV, as a mean over polarisations. That is summed over the 2 transitions within about 0.03 eV of the lowest.", "Some polarisation reaches 1 per μm at 2.10 eV, and at 2.36 eV all of them do, a spread of 0.25 eV. The first polarisation lies along b and the last at 11° from c, 90° apart.", "Up to 9 eV, the mean ε₂, smoothed by 0.1 eV, has peaks of 1.8 at 4.1 eV and 2.3 at 6.4 eV.", "Light of 589 nm lies above the direct gap, so the index there is the real part of a complex one, which we haven't tested and which can change fast with the wavelength. The mean index rises by 0.0936 from 656 to 486 nm, for an Abbe number of 13.8, which doesn't count, since the crystal absorbs at or near those wavelengths.", "Sunlight (AM1.5G) offers 12.4 mA/cm² above the band gap of 2.10 eV, of which a film 500 nm thick on a mirror, with no reflection at its front, absorbs 11.9. With only the radiative loss of a perfect absorber with that gap, a film's efficiency would be 19.8%."]}, "run_times": {"this_property": ["HSE06 single point with band energies (9 atoms, 135 k-points, bands at 6 k-points): 42 s on 16 vCPUs (Intel Xeon).", "r²SCAN single point with independent-particle optics (9 atoms, 144 k-points, 78 bands, k·p interpolation between the k-points): 82 s on 4 vCPUs (Intel Xeon).", "r²SCAN single point with independent-particle optics (9 atoms, 144 k-points, 1 k-point for the optics, 13 empty bands): 36 s on 4 vCPUs (Intel Xeon).", "Together these used 19 vCPU-minutes."]}}